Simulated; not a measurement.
{"material": "amorphous Nb₇₃Bi₂₇ oxide", "nominal_atomic_percent": {"Bi": 8.36, "Nb": 22.6, "O": 69.04}, "how_its_cells_were_made": "The learned potential PET-MAD-S 1.6 cooled 6 melts of about 98 atoms (starting temperature 3400 to 4100 K) at 75 to 90 K/ps, with its pressure corrected to DFT's, to 45% of their starting temperature, and then to 300 K in a few ps. VASP, in r²SCAN+rVV10 without spin, then relaxed each glass's atoms and volume at 0 K. Springs kept the hot anions from pairing. So fast a quench leaves more disorder than a real glass has, and the composition may really crystallise or unmix.", "cell": "Number 3 of 6. One cell's values scatter about the glass's.", "atoms_in_the_cell": {"Bi": 9, "Nb": 23, "O": 71}, "structure": {"method": "A learned potential's quench, last relaxed in r²SCAN+rVV10 by our DFT code.", "cubic_cell_side_angstrom": 11.555, "positions_angstrom": {"Bi": [[3.12, 4.31, 9.35], [11.49, 10.03, 7.96], [11.01, 2.07, 2.14], [9.92, 4.63, 5.41], [0.86, 10.14, 4.29], [9.05, 10.08, 2.6], [6.12, 6.45, 6.03], [9.71, 1.05, 5.29], [0.01, 2.61, 9.26]], "Nb": [[0.56, 6.94, 6.71], [8.69, 7.06, 8.4], [5.44, 2.73, 7.19], [5.16, 4.87, 0.54], [7.46, 2.62, 0.31], [4.05, 0.34, 8.49], [2.17, 4.39, 6.22], [0.59, 7.49, 10.36], [10.94, 11.26, 10.92], [6.63, 2.79, 3.78], [10.88, 7.09, 2.43], [4.52, 9.94, 5.79], [2.08, 0.83, 6.17], [3.05, 1.66, 0.03], [1.98, 4.99, 2.74], [7.62, 0.4, 9.4], [8.13, 3.73, 8.2], [7.85, 6.1, 2.68], [8.09, 9.77, 6.67], [5.72, 10.72, 0.09], [9.78, 5.46, 11.07], [2.6, 9.89, 0.65], [3.69, 0.56, 3.06]], "O": [[1.37, 4.22, 8.09], [8.66, 5.18, 9.56], [3.47, 5.0, 1.68], [4.25, 3.07, 11.52], [10.4, 6.38, 7.16], [4.59, 10.78, 4.02], [6.59, 1.03, 11.31], [4.58, 5.92, 10.85], [2.14, 0.74, 4.16], [7.72, 1.41, 4.13], [1.93, 2.69, 10.4], [0.24, 0.01, 5.94], [10.36, 10.58, 1.0], [1.16, 6.72, 2.93], [6.45, 10.51, 9.88], [7.47, 2.49, 6.95], [6.36, 3.0, 1.8], [8.14, 2.36, 9.73], [10.86, 8.83, 3.01], [7.79, 4.3, 3.61], [9.13, 10.09, 5.24], [0.93, 7.81, 8.42], [6.03, 3.99, 8.37], [2.4, 1.75, 1.73], [5.81, 3.44, 5.36], [8.79, 5.09, 1.04], [2.38, 6.26, 6.6], [0.03, 9.54, 10.11], [9.49, 8.93, 7.91], [4.3, 0.2, 1.19], [4.03, 1.0, 6.35], [6.23, 5.96, 1.77], [9.94, 5.9, 3.52], [3.9, 2.35, 8.54], [5.93, 1.02, 8.24], [10.31, 6.99, 9.82], [1.41, 2.53, 6.19], [0.58, 4.08, 2.06], [0.41, 5.24, 5.49], [2.62, 4.23, 4.3], [3.99, 0.29, 10.36], [1.59, 6.03, 10.31], [10.45, 2.81, 4.27], [7.58, 7.59, 9.59], [2.58, 10.27, 5.76], [8.83, 7.61, 2.03], [6.93, 10.2, 1.24], [11.06, 6.73, 0.56], [9.86, 3.43, 7.57], [1.66, 11.3, 11.42], [8.37, 11.35, 7.77], [10.87, 4.08, 10.79], [4.74, 8.17, 5.55], [11.04, 0.3, 8.99], [11.25, 1.48, 11.34], [7.21, 6.84, 4.28], [6.7, 4.18, 11.13], [7.45, 7.92, 6.88], [9.0, 11.36, 10.46], [10.36, 0.17, 3.46], [4.37, 10.21, 7.75], [0.36, 8.41, 5.66], [3.89, 4.09, 6.81], [2.47, 10.21, 2.45], [7.9, 5.47, 7.21], [6.42, 10.36, 6.05], [2.13, 0.3, 8.05], [9.02, 2.25, 1.24], [1.61, 8.38, 0.27], [4.35, 9.37, 0.1], [4.8, 1.93, 3.47]]}}, "density": {"method": "The volume that VASP's r²SCAN+rVV10 gave after the learned potential's quench.", "known_error": "It was 4% from the measured density (root mean square) in 45 oxide glasses and dense films.", "g_per_cm3": 5.55}, "thermal_conductivity": {"method": "Calculated by the harmonic theory of Allen and Feldman, in r²SCAN+rVV10 without spin, by our plane-wave PAW DFT code. That relaxed the cell's atoms again at its volume, to 0.003 eV/Å, and found its force constants by perturbation theory, at 500 eV and Γ. They were interpolated to 4×4×4 wavevectors, with the long-ranged forces of the Born charges. A mode's diffusivity sums its couplings to the others by the heat flux, and we gave that sum's delta function a Gaussian's standard deviation of 0.95 meV, which is four spacings of the lower half of the modes. The modes have Bose–Einstein statistics, and the structure is frozen at every temperature. Anharmonicity, the long free paths of sound waves, any electrons' heat and a film's interfaces are left out.", "known_error": "It usually reads low, and it failed its check on films. For about 55 bulk oxide glasses at room temperature, it gave a median 0.8 of the measured value, and 0.65 to 1.1 for eight in ten. About a quarter of those were measured as diffusivities, which we multiplied by our own heat capacities. For 19 oxide and nitride films the median was 0.8 too, but that range was 0.5 to 1.6, and it predicted the changes between one laboratory's films no better than assuming none. In–Zn and In–Ga–Zn oxides read 0.45 to 0.75, and no oxide of Hf or Zr could be checked. Other temperatures are nearly unchecked, and the cold values can be much lower still, as Si₃N₄'s was at 100 K.", "at_300_k_w_per_m_k": 0.672, "along_x_y_and_z_at_300_k_w_per_m_k": [0.672, 0.61, 0.733], "by_temperature_w_per_m_k": {"100 K": 0.354, "150 K": 0.476, "200 K": 0.563, "250 K": 0.625, "300 K": 0.672, "400 K": 0.731, "500 K": 0.766, "600 K": 0.788}}, "dielectric_response": {"method": "Perturbation theory in r²SCAN+rVV10 by our DFT code, on a shifted 2×2×2 mesh, with the ions' part from the harmonic modes at Γ. One soft mode can dominate that part in a cell.", "known_error": "These weren't themselves checked against measurements. In 356 oxide cells both constants were a median 2% above those of a method in VASP, whose static constant erred by about 25% against measured oxides. That one was 1.6 to 1.8 times too high for five of nine films with much La or Zr, and only 0.4 to 0.6 of the four highest measured constants, those of Nb₂O₅, SrTa₂O₆, LaLuO₃ and a bismuth borate.", "electronic_dielectric_constant": 4.72, "static_dielectric_constant": 31.0, "mean_born_charges_e": {"Bi": 4.73, "Nb": 5.97, "O": -2.53}}, "run_times": ["r²SCAN+rVV10 relaxation, perturbation theory with a field and Allen–Feldman sums in our DFT code (103 atoms): 721 s on 16 vCPUs (AMD EPYC)."]}